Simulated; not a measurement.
{"formula": "RbAgMnCl4", "space_group": "P2_1/m", "property": "electric field gradients and quadrupole couplings", "method": {"name": "r²SCAN+U+rVV10 (U = 1.7 eV on Mn)", "program": "dft", "known_error": "In our tests on 74 crystals, none a known magnet or with a U, 83 quadrupole couplings lay typically 10% from the measured ones, but small ones can be far off, and in four salts with nearly degenerate d orbitals Fe's Mössbauer splittings were mostly 1.6 to 3 times too large."}, "notes": ["The gradients are for atoms at rest. Vzz is the tensor's principal value of largest size. A coupling is the size of eQVzz/h, for the isotope's tabulated quadrupole moment Q (Stone, IAEA, INDC(NDS)-0833, 2021). A site's number counts its element's sites in the structure's order.", "The gradients are those of the magnetic state, whose order, uneven filling of the orbitals or slight distortion can give a site a gradient or an asymmetry that the structure's symmetry forbids. Where it makes a site's atoms differ, the largest is given. An NQR line leaves out the hyperfine field of that order, which would split it.", "The remaining notes are on the crystal's structure and ground state.", "In our tests on five chlorides and bromides, the gap in r²SCAN with a U was up to 1.5 eV too narrow.", "r²SCAN+U+rVV10 can choose the wrong magnetic order, or give one to a crystal that really has none."], "caution": "Some of these results are doubtful; see the notes after them.", "structure": {"cell": {"a": 6.255, "b": 6.993, "c": 8.875, "beta": 105.9}, "sites": [["Rb", "2e", 0.2614, 0.25, 0.442], ["Ag", "2e", 0.3279, 0.25, 0.9744], ["Mn", "2e", 0.729, 0.25, 0.829], ["Cl", "2e", 0.8486, 0.25, 0.6009], ["Cl", "2e", 0.9837, 0.25, 0.077], ["Cl", "4f", 0.4565, -0.0007, 0.7852]], "relaxed_in": "r²SCAN+U+rVV10 (U = 1.7 eV on Mn)", "starting_structure": "a calculated one from the Alexandria database"}, "values": {"sites": {"Rb": {"Vzz_1e21_V_per_m2": -1.91, "asymmetry": 0.36, "isotope": "87Rb", "quadrupole_coupling_size_MHz": 6.17, "highest_NQR_line_MHz": 3.15}, "Ag": {"Vzz_1e21_V_per_m2": -5.06, "asymmetry": 0.96}, "Mn": {"Vzz_1e21_V_per_m2": 2.86, "asymmetry": 0.91, "isotope": "55Mn", "quadrupole_coupling_size_MHz": 22.8, "highest_NQR_line_MHz": 6.13}, "Cl1": {"Vzz_1e21_V_per_m2": 6.26, "asymmetry": 0.14, "Vzz_axis": "towards a neighbouring Mn", "isotope": "35Cl", "quadrupole_coupling_size_MHz": 12.4, "highest_NQR_line_MHz": 6.2}, "Cl2": {"Vzz_1e21_V_per_m2": -7.27, "asymmetry": 0.34, "Vzz_axis": "along b", "isotope": "35Cl", "quadrupole_coupling_size_MHz": 14.4, "highest_NQR_line_MHz": 7.31}, "Cl3": {"Vzz_1e21_V_per_m2": 2.68, "asymmetry": 0.81, "Vzz_axis": "at 21° to its shortest bond (to Mn)", "isotope": "35Cl", "quadrupole_coupling_size_MHz": 5.29, "highest_NQR_line_MHz": 2.92}}}, "ground_state": {"method": "r²SCAN+U+rVV10", "program": "dft", "energy_above_hull_meV_per_atom": 73, "magnetic_order": "antiferromagnetic"}, "notes_on_the_results": {"notes": ["By Löwdin's projections, Cl1's p orbital along the axis of Vzz holds 1.83 electrons, and the two across it 1.94 each on average; Cl2's p orbital along the axis of Vzz holds 1.96 electrons, and the two across it 1.85 each on average; Cl3's p orbital along the axis of Vzz holds 1.84 electrons, and the two across it 1.90 each on average. These counts move charge from anions to cations, so they compare only between sites with like neighbours, and to about 0.03 electron. In our tests an imbalance of under 0.2 electron followed the gradient poorly.", "Where the asymmetry is near 1, Vzz's sign and axis say little."]}, "run_times": {"this_property": ["r²SCAN+U+rVV10 single point with electric field gradients (14 atoms, 120 k-points, spin-polarised): 43 s on 16 vCPUs (Intel Xeon).", "r²SCAN+U+rVV10 single point (14 atoms, 120 k-points, spin-polarised): 95 s on 16 vCPUs (AMD EPYC).", "Together these used 37 vCPU-minutes."]}}